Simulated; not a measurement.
{"formula": "Nb3I7Cl", "space_group": "P3m1", "property": "a calculation that gave no result", "of": {"calculation": "magnetocrystalline anisotropy", "settings": {"functional": "r2SCAN", "self-consistent": false}}, "method": {"name": "magnetocrystalline anisotropy, for the crystal as relaxed in r²SCAN+rVV10", "program": "dft"}, "notes": ["The remaining notes are on the crystal's structure and ground state.", "r²SCAN+rVV10 can choose the wrong magnetic order, or give one to a crystal that really has none."], "caution": "The crystal's structure or ground state is in some doubt; see the notes after the results.", "structure": {"cell": {"a": 7.554, "c": 6.912}, "sites": [["Nb", "3d", 0.2043, 0.7957, 0], ["I", "1a", 0, 0, 0.2087], ["I", "3d", 0.5002, 0.4998, 0.2762], ["I", "3d", 0.8306, 0.1694, 0.7719], ["Cl", "1b", "1/3", "2/3", 0.7419]], "relaxed_in": "r²SCAN+rVV10", "starting_structure": "a calculated one from the Alexandria database"}, "ground_state": {"method": "r²SCAN+rVV10", "program": "dft", "energy_above_hull_meV_per_atom": 21, "magnetic_order": "antiferromagnetic"}, "notes_on_the_results": {"notes": ["The anisotropy is not settled, since the spins' response to spin–orbit coupling could not be solved in second variation. Self-consistent runs, which don't need that response, weren't made.", "The remaining notes are on the crystal's structure and ground state.", "In r²SCAN+rVV10, a gap as narrow as this crystal's is often half the real one, or less."]}, "run_times": {"this_calculation": ["r²SCAN single point with force-theorem magnetic anisotropy, stopped by an error (22 atoms, 36 k-points, spin-polarised): 5.8 min on 16 vCPUs (Intel Xeon).", "r²SCAN single point (22 atoms, 36 k-points, spin-polarised): 86 s on 16 vCPUs (Intel Xeon).", "pymatgen, Ewald sums of magnetic dipoles: 1 s on 4 vCPUs (AMD EPYC).", "Together these used 1.9 vCPU-hours."]}}